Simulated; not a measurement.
{"series": "Ti through openings in graphene", "what_changes": "the opening", "about": "These values are gathered from the members' own records, and the series may have further members that aren't given here. A pair of members is compared in the methods that have both. The methods disagree on it if two put it in opposite orders, each by more than any stated margin, and it's otherwise too close to tell if one is within that margin. Signs are counted likewise. A percentage is null where the mean size is within the margin. Agreement between methods doesn't show that they're right.", "quantities": [{"quantity": "the barrier for one neutral atom to pass through, from where it lands on the upper face (0 where it falls into the opening; a low one can hide a deep trap, as it leaves out the energy to get away), in eV", "methods_and_checks": ["Plane-wave PAW DFT in our DFT code, on a neutral, free-standing sheet. r²SCAN+rVV10 (in TaS₂ and NbS₂, rev-vdW-DF2) relaxed the minima and paths, which the learned potential PET-MAD-S 1.6 proposed, and the other functionals are single points at its structures. The barriers are unchecked, as we found no measured one for a metal's passage through a known opening. Against related measurements, mostly on supported sheets or bulk crystals, r²SCAN+rVV10 missed two of our marks. Taking a top under the free atom's energy plus 0.3 eV as passable, it gave 4 of 5 reported outcomes (3 of them inferred with DFT's help), but not the only one that was blocked, Au at bilayer silica. For K on graphene it gave a binding 46% (0.46 eV) stronger, and a height just over 7% lower, than those on graphite, against marks of 25% and 7%. It met our marks on 6 bond lengths in graphene's holes (1.2% off on average; 4 are EXAFS fits of N-doped carbon powders) and on adatoms' sites and magnetism (5 of 6 right, but not Co's site). The search can miss a lower path or minimum. A second one, with other random starts and twice the effort, moved 5 of 58 random cases' barriers by over 0.1 eV: one down by 0.4 eV (53%), and four up by 8 to 14%. Another learned potential led DFT to a barrier over 0.1 eV lower in 2 of 27 (by 4 to 5%), and to such a deeper minimum in 1 of 28 (by 7% of its binding). Cells about twice as large moved 10 barriers by 0.05 eV on average (1.5% of their mean, but 45% of the smallest), and their binding energies by up to 7%, though the cases that depend most on the k-mesh weren't among them. In 4 cases VASP, on the same structures, differed by up to 0.02 eV in the barrier (at most 8%) and up to 0.13 eV in the binding energy (29% of that one)."], "members": [{"member": "a 21.8° tilt boundary of pentagons and heptagons", "note": "In r²SCAN+rVV10 the cell's moment is 2 μB at the upper landing and 0 at the top, so the barrier assumes that the spin changes freely on the way.", "r²SCAN+rVV10": 4.61, "HSE06+rVV10": 5.1, "rev-vdW-DF2": 4.12, "RPBE": 4.03}, {"member": "a Stone–Wales defect", "r²SCAN+rVV10": 3.14, "HSE06+rVV10": 3.58, "rev-vdW-DF2": 3.24, "RPBE": 3.18}, {"member": "no defect", "note": "In r²SCAN+rVV10 the cell's moment is 3 μB at the upper landing and 2 at the top, so the barrier assumes that the spin changes freely on the way.", "r²SCAN+rVV10": 6.72, "HSE06+rVV10": 7.28, "rev-vdW-DF2": 6.29, "RPBE": 6.07}, {"member": "a single C vacancy", "note": "In r²SCAN+rVV10 the opening holds the atom 6.1 eV more tightly than the perfect sheet does, so getting away costs more than passing.", "r²SCAN+rVV10": 3.78, "HSE06+rVV10": 3.88, "rev-vdW-DF2": 3.76, "RPBE": 3.61}, {"member": "a single C vacancy whose 3 rim atoms are replaced by N", "note": "In r²SCAN+rVV10 the opening holds the atom 4.6 eV more tightly than the perfect sheet does, so getting away costs more than passing.", "r²SCAN+rVV10": 2.29, "HSE06+rVV10": 2.43, "rev-vdW-DF2": 2.15, "RPBE": 2.28}, {"member": "a divacancy", "note": "In r²SCAN+rVV10 the opening holds the atom 5.7 eV more tightly than the perfect sheet does, so getting away costs more than passing.", "r²SCAN+rVV10": 1.25, "HSE06+rVV10": 1.17, "rev-vdW-DF2": 1.31, "RPBE": 1.25}, {"member": "a divacancy rebuilt as three pentagons and three heptagons", "note": "In r²SCAN+rVV10 the cell's moment is 2 μB at the upper landing and 0 at the top, so the barrier assumes that the spin changes freely on the way.", "r²SCAN+rVV10": 3.82, "HSE06+rVV10": 4.18, "rev-vdW-DF2": 3.65, "RPBE": 3.96}, {"member": "a divacancy whose 4 rim atoms are replaced by N", "note": "In r²SCAN+rVV10 the opening holds the atom 6.7 eV more tightly than the perfect sheet does, so getting away costs more than passing.", "r²SCAN+rVV10": 0.35, "HSE06+rVV10": 0.19, "rev-vdW-DF2": 0.45, "RPBE": 0.57}, {"member": "a divacancy whose 4 rim atoms are replaced by N and O in turn", "note": "In r²SCAN+rVV10 the opening holds the atom 3.6 eV more tightly than the perfect sheet does, so getting away costs more than passing.", "r²SCAN+rVV10": 0.45, "HSE06+rVV10": 0.41, "rev-vdW-DF2": 0.37, "RPBE": 0.53}, {"member": "a divacancy whose 4 rim atoms are replaced by O", "note": "In r²SCAN+rVV10 the opening holds the atom 2.7 eV more tightly than the perfect sheet does, so getting away costs more than passing.", "r²SCAN+rVV10": 0.36, "HSE06+rVV10": 0.32, "rev-vdW-DF2": 0.38, "RPBE": 0.53}, {"member": "a divacancy whose 4 rim atoms each carry one H", "note": "In r²SCAN+rVV10 the opening holds the atom 0.9 eV more tightly than the perfect sheet does, so getting away costs more than passing.", "r²SCAN+rVV10": 0.45, "HSE06+rVV10": 0.44, "rev-vdW-DF2": 0.44, "RPBE": 0.44}, {"member": "a trivacancy", "note": "From above the atom relaxes as far as it does from below, so no barrier was found on the way in. What holds it back is the depth of its minimum. In r²SCAN+rVV10 the opening holds the atom 6.7 eV more tightly than the perfect sheet does, so getting away costs more than passing.", "r²SCAN+rVV10": 0.0}, {"member": "a four-atom hole (one C and its three neighbours)", "note": "From above the atom relaxes as far as it does from below, so no barrier was found on the way in. What holds it back is the depth of its minimum. Another drop stopped further out, at a height of 1.9 Å and 2.4 eV higher in r²SCAN+rVV10, and the hop in from there wasn't climbed. In r²SCAN+rVV10 the opening holds the atom 4.0 eV more tightly than the perfect sheet does, so getting away costs more than passing.", "r²SCAN+rVV10": 0.0}, {"member": "a four-atom hole (one C and its three neighbours) whose 6 rim atoms each carry one H", "note": "From above the atom can stop at a height of 1.2 Å, but a way that never rises more than 0.1 eV above that leads on to a minimum that is 0.10 eV lower, in r²SCAN+rVV10 on the coarser k-mesh. So that minimum is taken as the landing. In r²SCAN+rVV10 the opening holds the atom 1.2 eV more tightly than the perfect sheet does, so getting away costs more than passing.", "r²SCAN+rVV10": 0.19, "HSE06+rVV10": 0.21, "rev-vdW-DF2": 0.19, "RPBE": 0.3}, {"member": "a six-atom hole (one ring)", "note": "From above the atom relaxes as far as it does from below, so no barrier was found on the way in. What holds it back is the depth of its minimum. In r²SCAN+rVV10 the opening holds the atom 6.5 eV more tightly than the perfect sheet does, so getting away costs more than passing.", "r²SCAN+rVV10": 0.0}, {"member": "a six-atom hole (one ring) whose 6 rim atoms are replaced by N", "note": "From above the atom relaxes as far as it does from below, so no barrier was found on the way in. What holds it back is the depth of its minimum. In r²SCAN+rVV10 the opening holds the atom 5.1 eV more tightly than the perfect sheet does, so getting away costs more than passing.", "r²SCAN+rVV10": 0.0}, {"member": "a six-atom hole (one ring) whose 6 rim atoms are replaced by O", "note": "From above the atom relaxes as far as it does from below, so no barrier was found on the way in. What holds it back is the depth of its minimum.", "r²SCAN+rVV10": 0.0}, {"member": "a six-atom hole (one ring) whose 6 rim atoms each carry one F", "note": "A trap lies on the path, out of which the atom has to climb about 7.3 eV in r²SCAN+rVV10, more than the barrier from above.", "r²SCAN+rVV10": 0.51, "HSE06+rVV10": 0.66, "rev-vdW-DF2": 0.44, "RPBE": 0.44}, {"member": "a six-atom hole (one ring) whose 6 rim atoms each carry one H", "r²SCAN+rVV10": 1.04, "HSE06+rVV10": 1.27, "rev-vdW-DF2": 1.02, "RPBE": 1.07}], "agreement": {"margin": 0.1, "all methods": {"on_each_member's_sign": {"agree": 14, "disagree": 0}, "on_each_pair's_order": {"agree": 77, "disagree": 3, "too_close_to_tell": 11}}, "HSE06+rVV10 against r²SCAN+rVV10": {"on_each_member's_sign": {"agree": 14, "disagree": 0}, "on_each_pair's_order": {"agree": 80, "disagree": 0, "too_close_to_tell": 11}, "mean_difference": 0.154, "mean_absolute_difference_as_percent_of_the_mean_size": 9.7, "mean_absolute_difference_in_changes_between_members_as_percent_of_their_mean_size": 11.9}, "rev-vdW-DF2 against r²SCAN+rVV10": {"on_each_member's_sign": {"agree": 14, "disagree": 0}, "on_each_pair's_order": {"agree": 80, "disagree": 0, "too_close_to_tell": 11}, "mean_difference": -0.0821, "mean_absolute_difference_as_percent_of_the_mean_size": 5.9, "mean_absolute_difference_in_changes_between_members_as_percent_of_their_mean_size": 8.4}, "RPBE against r²SCAN+rVV10": {"on_each_member's_sign": {"agree": 14, "disagree": 0}, "on_each_pair's_order": {"agree": 79, "disagree": 1, "too_close_to_tell": 11}, "mean_difference": -0.05, "mean_absolute_difference_as_percent_of_the_mean_size": 7.9, "mean_absolute_difference_in_changes_between_members_as_percent_of_their_mean_size": 11.8}}}, {"quantity": "the atom's binding energy in the deepest minimum that was found at the opening with the sheet's atoms in their places, from the free atom (positive where it binds), in eV", "methods_and_checks": ["Plane-wave PAW DFT in our DFT code, on a neutral, free-standing sheet. r²SCAN+rVV10 (in TaS₂ and NbS₂, rev-vdW-DF2) relaxed the minima and paths, which the learned potential PET-MAD-S 1.6 proposed, and the other functionals are single points at its structures. The barriers are unchecked, as we found no measured one for a metal's passage through a known opening. Against related measurements, mostly on supported sheets or bulk crystals, r²SCAN+rVV10 missed two of our marks. Taking a top under the free atom's energy plus 0.3 eV as passable, it gave 4 of 5 reported outcomes (3 of them inferred with DFT's help), but not the only one that was blocked, Au at bilayer silica. For K on graphene it gave a binding 46% (0.46 eV) stronger, and a height just over 7% lower, than those on graphite, against marks of 25% and 7%. It met our marks on 6 bond lengths in graphene's holes (1.2% off on average; 4 are EXAFS fits of N-doped carbon powders) and on adatoms' sites and magnetism (5 of 6 right, but not Co's site). The search can miss a lower path or minimum. A second one, with other random starts and twice the effort, moved 5 of 58 random cases' barriers by over 0.1 eV: one down by 0.4 eV (53%), and four up by 8 to 14%. Another learned potential led DFT to a barrier over 0.1 eV lower in 2 of 27 (by 4 to 5%), and to such a deeper minimum in 1 of 28 (by 7% of its binding). Cells about twice as large moved 10 barriers by 0.05 eV on average (1.5% of their mean, but 45% of the smallest), and their binding energies by up to 7%, though the cases that depend most on the k-mesh weren't among them. In 4 cases VASP, on the same structures, differed by up to 0.02 eV in the barrier (at most 8%) and up to 0.13 eV in the binding energy (29% of that one)."], "members": [{"member": "a 21.8° tilt boundary of pentagons and heptagons", "r²SCAN+rVV10": 2.5, "HSE06+rVV10": 2.42, "rev-vdW-DF2": 2.75, "RPBE": 2.15}, {"member": "a Stone–Wales defect", "r²SCAN+rVV10": 2.69, "HSE06+rVV10": 2.47, "rev-vdW-DF2": 3.31, "RPBE": 2.63}, {"member": "no defect", "r²SCAN+rVV10": 1.5, "HSE06+rVV10": 1.34, "rev-vdW-DF2": 1.76, "RPBE": 1.13}, {"member": "a single C vacancy", "r²SCAN+rVV10": 7.64, "HSE06+rVV10": 7.65, "rev-vdW-DF2": 8.11, "RPBE": 7.33}, {"member": "a single C vacancy whose 3 rim atoms are replaced by N", "r²SCAN+rVV10": 6.06, "HSE06+rVV10": 5.88, "rev-vdW-DF2": 6.44, "RPBE": 5.61}, {"member": "a divacancy", "r²SCAN+rVV10": 7.18, "HSE06+rVV10": 7.09, "rev-vdW-DF2": 7.05, "RPBE": 6.11}, {"member": "a divacancy rebuilt as three pentagons and three heptagons", "r²SCAN+rVV10": 3.65, "HSE06+rVV10": 3.74, "rev-vdW-DF2": 3.78, "RPBE": 3.17}, {"member": "a divacancy whose 4 rim atoms are replaced by N", "r²SCAN+rVV10": 8.24, "HSE06+rVV10": 8.01, "rev-vdW-DF2": 8.41, "RPBE": 7.42}, {"member": "a divacancy whose 4 rim atoms are replaced by N and O in turn", "r²SCAN+rVV10": 5.13, "HSE06+rVV10": 5.11, "rev-vdW-DF2": 5.15, "RPBE": 4.2}, {"member": "a divacancy whose 4 rim atoms are replaced by O", "note": "In r²SCAN+rVV10 a minimum with an atom of the sheet out of its place lies 1.31 eV deeper.", "r²SCAN+rVV10": 4.22, "HSE06+rVV10": 3.65, "rev-vdW-DF2": 4.52, "RPBE": 3.8}, {"member": "a divacancy whose 4 rim atoms each carry one H", "r²SCAN+rVV10": 2.44, "HSE06+rVV10": 2.13, "rev-vdW-DF2": 2.95, "RPBE": 2.14}, {"member": "a trivacancy", "r²SCAN+rVV10": 8.16, "HSE06+rVV10": 7.98, "rev-vdW-DF2": 8.3, "RPBE": 7.34}, {"member": "a four-atom hole (one C and its three neighbours)", "r²SCAN+rVV10": 5.5, "HSE06+rVV10": 5.27, "rev-vdW-DF2": 5.45, "RPBE": 4.48}, {"member": "a four-atom hole (one C and its three neighbours) whose 6 rim atoms each carry one H", "r²SCAN+rVV10": 2.69, "HSE06+rVV10": 2.62, "rev-vdW-DF2": 3.06, "RPBE": 2.4}, {"member": "a six-atom hole (one ring)", "r²SCAN+rVV10": 8.03, "HSE06+rVV10": 8.17, "rev-vdW-DF2": 9.16, "RPBE": 8.56}, {"member": "a six-atom hole (one ring) whose 6 rim atoms are replaced by N", "r²SCAN+rVV10": 6.58, "HSE06+rVV10": 6.35, "rev-vdW-DF2": 6.81, "RPBE": 6.14}, {"member": "a six-atom hole (one ring) whose 6 rim atoms are replaced by O", "note": "In r²SCAN+rVV10 a minimum with an atom of the sheet out of its place lies 3.61 eV deeper.", "r²SCAN+rVV10": 1.7, "HSE06+rVV10": 1.56, "rev-vdW-DF2": 1.73, "RPBE": 1.07}, {"member": "a six-atom hole (one ring) whose 6 rim atoms each carry one F", "note": "In r²SCAN+rVV10 a minimum with an atom of the sheet out of its place lies 6.8 eV deeper.", "r²SCAN+rVV10": 1.85, "HSE06+rVV10": 1.64, "rev-vdW-DF2": 2.15, "RPBE": 1.48}, {"member": "a six-atom hole (one ring) whose 6 rim atoms each carry one H", "note": "In r²SCAN+rVV10 a minimum away from the opening lies 0.12 eV deeper.", "r²SCAN+rVV10": 1.67, "HSE06+rVV10": 1.62, "rev-vdW-DF2": 1.97, "RPBE": 1.42}], "agreement": {"margin": 0.1, "all methods": {"on_each_member's_sign": {"agree": 19, "disagree": 0}, "on_each_pair's_order": {"agree": 157, "disagree": 4, "too_close_to_tell": 10}}, "HSE06+rVV10 against r²SCAN+rVV10": {"on_each_member's_sign": {"agree": 19, "disagree": 0}, "on_each_pair's_order": {"agree": 161, "disagree": 2, "too_close_to_tell": 8}, "mean_difference": -0.144, "mean_absolute_difference_as_percent_of_the_mean_size": 3.7, "mean_absolute_difference_in_changes_between_members_as_percent_of_their_mean_size": 5.9}, "rev-vdW-DF2 against r²SCAN+rVV10": {"on_each_member's_sign": {"agree": 19, "disagree": 0}, "on_each_pair's_order": {"agree": 164, "disagree": 2, "too_close_to_tell": 5}, "mean_difference": 0.286, "mean_absolute_difference_as_percent_of_the_mean_size": 6.6, "mean_absolute_difference_in_changes_between_members_as_percent_of_their_mean_size": 10.3}, "RPBE against r²SCAN+rVV10": {"on_each_member's_sign": {"agree": 19, "disagree": 0}, "on_each_pair's_order": {"agree": 160, "disagree": 2, "too_close_to_tell": 9}, "mean_difference": -0.466, "mean_absolute_difference_as_percent_of_the_mean_size": 11.3, "mean_absolute_difference_in_changes_between_members_as_percent_of_their_mean_size": 13.9}}}]}